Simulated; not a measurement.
{"formula": "TiMnFeSb", "space_group": "F-43m", "property": "magnetic moments under pressure", "method": {"name": "r²SCAN, from cells of slightly less and more volume with the shape and atoms relaxed, at 0 K", "program": "dft", "known_error": "In our tests of r²SCAN on three strongly magnetic metals, the net moment's fall with pressure was within 12% of the measured one in two of them, but three times too small in YFe₂, and in 29 crystals whose d ln m/d ln V was 1 or more, another meta-GGA found no magnetic order in half, and typically differed by a factor of two in the rest."}, "notes": ["The values leave out spin–orbit coupling.", "The remaining notes are on the crystal's structure and ground state.", "r²SCAN puts the magnetic metals Cr, Fe and Co too low in energy beside many of their compounds, so one that has been made can seem unstable, most of all where that element is among its competing phases.", "r²SCAN can give a metal moments that are too large, or that the real one lacks, and can choose the wrong order."], "caution": "Some of these results are doubtful; see the notes after them.", "structure": {"cell": {"a": 6.253}, "sites": [["Ti", "4a", 0, 0, 0], ["Mn", "4c", 0.25, 0.25, 0.25], ["Fe", "4d", 0.75, 0.75, 0.75], ["Sb", "4b", 0.5, 0.5, 0.5]], "relaxed_in": "r²SCAN", "starting_structure": "a calculated one from the Open Quantum Materials Database"}, "values": {"log_moment_slope_with_log_volume": 1.08, "hydrostatic_bulk_modulus_GPa": 115}, "ground_state": {"method": "r²SCAN", "program": "dft", "energy_above_hull_meV_per_atom": 170, "magnetic_order": "ferrimagnetic"}, "notes_on_the_results": {"notes": ["With 2% less and more volume (steps of 0.02 in ln V), and the shape and atoms relaxed, in the same magnetic order, the pressure changes by +2.41 and −2.19 GPa, which is a bulk modulus of 115 GPa.", "The integral of the spin density's size, which is 1.91 μB per atom, changes by −2.18% when squeezed and by +2.13% when stretched, so d ln m/d ln V is 1.08. The net moment changes by −0.043 and +0.041 μB per formula unit.", "In this method a strain lowers the structure's energy, so it is mechanically unstable, and these results are for it with its symmetry kept."]}, "run_times": {"this_property": ["r²SCAN relaxation in a fixed cell, 3 runs (4 atoms, 15×15×15 k-mesh, spin-polarised, 1 step): 8 to 9 s each on 16 vCPUs (AMD EPYC), summing to 26 s."]}}